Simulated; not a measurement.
{"formula": "Ag2CrO4", "space_group": "Pnma", "property": "relaxed structure and ground state", "method": {"name": "LAK", "program": "VASP 6.6.1", "in_general": "The crystal is relaxed with density functional theory in VASP, a plane-wave PAW code, using LAK, a meta-GGA functional, with spin. DFT starts from a learned potential's guess (PET-MAD or PET-OMat) where that lies near the starting structure, and from the starting structure too where the guess goes far. A few collinear magnetic orders are tried wherever a moment survives, and the relaxation keeps the starting symmetry unless such an order lowers it. All this is at 0 K, for perfectly ordered crystals, without zero-point energy, spin–orbit coupling, a Hubbard U or long-range dispersion forces. VASP gives the energies, forces and stresses, and our own optimiser moves the atoms and the cell, with the stress corrected for the finite cutoff."}, "structure": {"cell": {"a": 10.195, "b": 7.06, "c": 5.612}, "sites": [["Ag", "4a", 0, 0, 0], ["Ag", "4c", 0.1373, 0.25, 0.5048], ["Cr", "4c", 0.3179, 0.25, 0.0184], ["O", "4c", 0.1558, 0.25, 0.0723], ["O", "4c", 0.3498, 0.25, 0.7294], ["O", "8d", 0.1155, 0.5596, 0.6424]], "relaxed_in": "LAK", "starting_structure": "a measured one from the Crystallography Open Database", "before_relaxation": {"space_group": "Pnma", "cell": {"a": 10.063, "b": 7.029, "c": 5.54}, "sites": [["Ag", "4a", 0, 0, 0], ["Ag", "4c", 0.134, 0.25, 0.4967], ["Cr", "4c", 0.3161, 0.25, 0.0161], ["O", "4c", 0.1506, 0.25, 0.0677], ["O", "4c", 0.3502, 0.25, 0.7211], ["O", "8d", 0.1155, 0.5647, 0.6417]]}}, "values": {"volume_Å3_per_atom": 14.43, "density_g_per_cm3": 5.45, "formation_energy_eV_per_atom": -1.297, "band_gap_eV": 1.78, "least_direct_gap_eV": 1.84, "magnetic_order": "none"}, "measured": ["Measured at an unlisted temperature: a = 10.063 Å, b = 7.029 Å and c = 5.540 Å (Hackert and Jacobson, Journal of Solid State Chemistry, 1971; COD 1509782). The relaxed volume is 3.1% larger. In the measured cell, the relaxed fractional coordinates put every atom within 0.06 Å of its measured place."], "notes_on_the_results": {"notes": ["Relaxed Ag₂CrO₄: space group Pnma, 28 atoms in the primitive cell, 14.43 Å³ per atom, 5.45 g/cm³", "Neighbours: Ag1 has 6 O (2 at 2.36, 2 at 2.41 and 2 at 2.67 Å) [AgO₆ octahedron, uneven bonds, angles 87 to 93°]. Ag2 has 4 O (2 at 2.33, 1 at 2.43 and 1 at 2.51 Å) [AgO₄, with angles of 85, 110, 116 and 140°]. Cr has 4 O (1 at 1.65, 2 at 1.66 and 1 at 1.68 Å) [CrO₄ tetrahedron]. O1 has 1 Cr at 1.68 Å and 3 Ag (2 at 2.41 and 1 at 2.43 Å). O2 has 1 Cr at 1.65 Å and 3 Ag (1 at 2.51 and 2 at 2.67 Å). O3 has 1 Cr at 1.66 Å and 2 Ag at 2.33 and 2.36 Å. The shortest Ag–Cr distance is 3.26 Å and Ag–Ag 3.53 Å.", "DFT ends in this structure both from the starting structure and from a learned potential's guess.", "Formation energy: −1.297 eV per atom, from fcc Ag (space group Fm-3m), antiferromagnetic bcc Cr (space group Im-3m) and O₂ molecules.", "Magnetism: no moments survive from a start with parallel spins.", "Band gap (LAK): 1.78 eV, indirect, from Γ to a point near k = (0, 0, 0.4). The least direct gap is 1.84 eV, at a point near k = (0, 0, 0.33). Here k is in the reciprocal axes of the conventional cell."]}, "run_times": {"this_calculation": ["The learned potential PET-OMat, first guess at the structure, which DFT may not use (28 atoms): 11 s on 4 vCPUs (AMD EPYC).", "VASP, LAK single point, 2 runs (28 atoms, 18 k-points, spin-polarised, light settings): 21 to 23 min each on 4 vCPUs (AMD EPYC).", "VASP, LAK single point (28 atoms, 48 k-points): 6.3 min on 16 vCPUs (Intel Xeon).", "The learned potential PET-OMat, finite-difference Hessian to precondition DFT's relaxation, 2 runs (28 atoms): 9 to 10 s each on 4 vCPUs (Intel Xeon).", "VASP, LAK relaxation, 2 runs (28 atoms): 15 min (12 k-points, 8 steps) and 28 min (18 k-points, 11 steps) on 16 vCPUs (Intel Xeon).", "VASP, LAK single point with band energies (28 atoms, 24 k-points, bands at 79 k-points): 36 min on 16 vCPUs (AMD EPYC).", "Together these used 26 vCPU-hours."]}}